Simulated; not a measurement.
{"formula": "VNi6Sn", "space_group": "P4/mmm", "property": "Bader charges", "method": {"name": "r²SCAN, with Bader's analysis of the density", "program": "our DFT code", "known_error": "In our tests on over 100 crystals, our DFT code's and VASP's mean charges of an element differed by 0.01 e in the median, and by about 0.3 e at most, in perchlorates, where our DFT code's match a calculation with all the electrons."}, "notes": ["Sites are numbered by element in the order of the structure's list, and are given only where an element's atoms differ by 0.05 e or more.", "A Bader charge is not an oxidation state: in a salt it's usually smaller, and in an alloy it also counts how the atoms share the space.", "Our own script averages the atoms' charges, and gives any maximum of the density on a bond between two like atoms of a non-metal or metalloid to those atoms.", "Electrons between the atoms, as in an electride, count as an atom's unless the density has a maximum there.", "The values leave out spin–orbit coupling."], "values": {"mean_charges_e": {"V": 1.16, "Ni": -0.28, "Sn": 0.51}, "charges_of_unlike_sites_e": {"Ni1": -0.32, "Ni2": -0.23, "Ni3": -0.28}, "mean_basin_volumes_Å3": {"V": 9.1, "Ni": 11.6, "Sn": 14.9}}, "structure": {"cell": {"a": 3.614, "c": 7.172}, "sites": [["V", "1a", 0, 0, 0], ["Ni", "1c", 0.5, 0.5, 0], ["Ni", "1d", 0.5, 0.5, 0.5], ["Ni", "4i", 0, 0.5, 0.2316], ["Sn", "1b", 0, 0, 0.5]], "relaxed_in": "r²SCAN", "starting_structure": "a calculated one from the Alexandria database"}, "ground_state": {"method": "r²SCAN", "program": "our DFT code", "energy_above_hull_meV_per_atom": 12, "magnetic_order": "none"}, "run_times": {"this_property": ["Our DFT code, r²SCAN single point with Bader charges (8 atoms, 968 k-points): 32 s on 4 vCPUs (AMD EPYC)."]}}